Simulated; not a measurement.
{"formula": "CaPdScO4", "space_group": "C2/c", "property": "electric field gradients and quadrupole couplings", "method": {"name": "r²SCAN", "program": "dft", "known_error": "In our tests on 74 crystals, none a known magnet or with a U, 83 quadrupole couplings lay typically 10% from the measured ones, but small ones can be far off, and in four salts with nearly degenerate d orbitals Fe's Mössbauer splittings were mostly 1.6 to 3 times too large."}, "notes": ["The gradients are for atoms at rest. Vzz is the tensor's principal value of largest size. A coupling is the size of eQVzz/h, for the isotope's tabulated quadrupole moment Q (Stone, IAEA, INDC(NDS)-0833, 2021). A site's number counts its element's sites in the structure's order.", "The gradients are those of the magnetic state, whose order, uneven filling of the orbitals or slight distortion can give a site a gradient or an asymmetry that the structure's symmetry forbids. Where it makes a site's atoms differ, the largest is given. An NQR line leaves out the hyperfine field of that order, which would split it.", "The remaining notes are on the crystal's structure and ground state.", "r²SCAN can choose the wrong magnetic order, or give one to a crystal that really has none."], "caution": "The crystal's structure or ground state is in some doubt; see the notes after the results.", "values": {"sites": {"Ca": {"Vzz_1e21_V_per_m2": 3.94, "asymmetry": 0.53, "isotope": "43Ca", "quadrupole_coupling_size_MHz": 3.89, "highest_NQR_line_MHz": 0.81}, "Pd": {"Vzz_1e21_V_per_m2": null}, "Sc": {"Vzz_1e21_V_per_m2": -3.21, "asymmetry": 0.76, "Vzz_axis": "at 38° to its shortest bond (to O)", "isotope": "45Sc", "quadrupole_coupling_size_MHz": 17.1, "highest_NQR_line_MHz": 3.44}, "O1": {"Vzz_1e21_V_per_m2": 9.8, "asymmetry": 0.43, "isotope": "17O", "quadrupole_coupling_size_MHz": 6.07, "highest_NQR_line_MHz": 1.76}, "O2": {"Vzz_1e21_V_per_m2": 10.8, "asymmetry": 0.23, "isotope": "17O", "quadrupole_coupling_size_MHz": 6.71, "highest_NQR_line_MHz": 1.99}}}, "structure": {"cell": {"a": 9.493, "b": 7.536, "c": 6.576, "beta": 131.33}, "sites": [["Ca", "4e", 0, 0.4241, 0.25], ["Pd", "4c", 0.25, 0.25, 0], ["Sc", "4a", 0, 0, 0], ["O", "8f", 0.0181, 0.278, 0.9652], ["O", "8f", 0.1891, 0.0131, 0.4316]], "relaxed_in": "r²SCAN", "starting_structure": "a calculated one from the Alexandria database"}, "ground_state": {"method": "r²SCAN", "program": "dft", "energy_above_hull_meV_per_atom": 91, "magnetic_order": "antiferromagnetic"}, "notes_on_the_results": {"notes": ["In 10²¹ V/m², Vzz comes out as −4.7 (asymmetry 0.60) at Pd. That isn't given as a value, since it's what is left of large parts that cancel, on which our codes have disagreed.", "The remaining notes are on the crystal's structure and ground state.", "The crystal's relaxation began in space group Imma with 14 atoms in the primitive cell, and didn't keep that symmetry.", "Without a U, the gap in r²SCAN of a compound with moments on an open d shell can be several times too narrow."]}, "run_times": {"this_property": ["r²SCAN single point with electric field gradients (28 atoms, 108 k-points, spin-polarised): 35 s on 16 vCPUs (AMD EPYC)."]}}